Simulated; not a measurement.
{"formula": "Sc2SnSe4", "space_group": "Cmcm", "property": "electric field gradients and quadrupole couplings", "method": {"name": "r²SCAN", "program": "dft", "known_error": "In our tests on 74 crystals, 83 quadrupole couplings of various elements lay typically 10% from the measured ones, and within 25% four times in five, though small ones can be far off."}, "notes": ["The gradients are for atoms at rest. Vzz is the tensor's principal value of largest size. A coupling is the size of eQVzz/h, for the isotope's tabulated quadrupole moment Q (Stone, IAEA, INDC(NDS)-0833, 2021). A site's number counts its element's sites in the structure's order.", "Spin–orbit coupling is left out, which can move the gradients at and beside Sn. In our tests it moved some heavy elements' by next to nothing, and Bi's in Bi₂Se₃ by over half."], "caution": "Some of these results are doubtful; see the notes after them.", "structure": {"cell": {"a": 3.917, "b": 12.971, "c": 13.495}, "sites": [["Sc", "8f", 0, 0.3608, 0.0617], ["Sn", "4c", 0, 0.0912, 0.25], ["Se", "4a", 0, 0, 0], ["Se", "4c", 0, 0.4387, 0.25], ["Se", "8f", 0, 0.2678, 0.6141]], "relaxed_in": "r²SCAN", "starting_structure": "a calculated one from the Alexandria database"}, "values": {"sites": {"Sc": {"Vzz_1e21_V_per_m2": -1.22, "asymmetry": 0.43, "Vzz_axis": "towards a neighbouring Se", "isotope": "45Sc", "quadrupole_coupling_size_MHz": 6.51, "highest_NQR_line_MHz": 1.37}, "Sn": {"Vzz_1e21_V_per_m2": 21.3, "asymmetry": 0.19}, "Se1": {"Vzz_1e21_V_per_m2": -3.09, "asymmetry": 0.77}, "Se2": {"Vzz_1e21_V_per_m2": -6.31, "asymmetry": 0.3}, "Se3": {"Vzz_1e21_V_per_m2": -5.07, "asymmetry": 0.83}}}, "ground_state": {"method": "r²SCAN", "program": "dft", "energy_above_hull_meV_per_atom": 44, "magnetic_order": "none"}, "notes_on_the_results": {"notes": ["Where the asymmetry is near 1, Vzz's sign and axis say little.", "The remaining notes are on the crystal's structure and ground state.", "Another structure of this formula, one built by analogy in space group Pnma, lies 6 meV per atom below the crystal.", "At its size, the gap in r²SCAN is typically 20 to 40% too narrow, by our tests, and can be under half the real one."]}, "run_times": {"this_property": ["r²SCAN single point with electric field gradients (14 atoms, 180 k-points): 35 s on 4 vCPUs (AMD EPYC)."]}}